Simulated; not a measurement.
{"film": "amorphous GeS₂", "guest": "In", "method": "Plane-wave PAW DFT in our DFT code, at Γ, in fixed periodic cells with one added atom of the guest. Many starts were proposed by a learned potential, and r²SCAN found every structure here, with a cutoff of 330 eV, coarse grids and a held total spin. Energies are single points at those structures, with a free spin and the program's search for lower electronic states, in r²SCAN, r²SCAN+rVV10 and PBEsol at 570 eV, and in HSE06 and DD-PBE0 at 510 eV. (The cutoffs are smooth, and the program's warnings quote their upper ends, 10% higher.) Another method may prefer another site, spin or path than r²SCAN's. DD-PBE0 is PBE0 with 1/ε∞ of exact exchange, here 0.23. A full shell with a wide gap was tested for a magnetic state only in r²SCAN. There is no spin–orbit coupling, and no thermal or zero-point term. A cell's highest filled and lowest empty Kohn–Sham levels are given where they lie at the guest, shifted for its images, which can put them outside the gap.", "cells": "The film is modelled by 6 periodic cells, with no surface, which were chosen from 10 for a low energy and a wide gap. First a learned NEP potential quenched them from the melt at a median rate of about 0.5 K/ps under 0.3 GPa, and the learned PET-MAD-S 1.6 annealed those. r²SCAN, in an earlier build of our DFT code, then aged each by keeping whichever of over 100 local disturbances lowered it, and r²SCAN+rVV10 relaxed it to zero stress. This record uses 2 of them. ", "check_against_measurements": "We found no measured energy of solution or charge level to check these against. In As₂Se₃, cells with Cu, Ag or Au are stablest at −1 at mid-gap, while tracers of all three drift as about +1 in the real glass. In HSE06, +1 lies under 0.1 eV higher (4% of the gap or less). The guest's Bader charge is nearly the same at both, so the glass holds the two further electrons. Ten ions' bonds in silica, two silicate glasses and As₂Se₃ were a mean of 3.7% from those in X-ray absorption, and mostly too long, which missed our mark of 3%. The measured ions have compensating charges nearby, which these lack, and six are in a glass of another composition.", "known_errors": "Cells scatter by a median 0.14 eV, and in 10 trials another seed's first search moved the stablest energy by a mean of 0.15 eV (each about 6% of a typical one), and at worst by 0.65 eV. In cells four times as large, 9 energies at charge +1 moved by a mean of 0.02 eV (about 1%), 16 at +2 by 0.10 eV (2%), and 10 at higher charges by 0.25 eV (5%), and at worst by 0.53 eV. About a tenth of charged sites have a potential that is centred away from the guest, and can be further off. VASP's r²SCAN, at the same structures, differed from 21 energies of solution by a mean of 0.04 eV (1.5%). A search twice as hard found a site over 0.1 eV lower for 16 of 81 charges, and ended that much higher for 3. Real films have rarer and deeper sites, and other defects, than a few small cells do, and their density may differ.", "film_alone": {"atoms_in_a_cell": {"Ge": 34, "S": 68}, "density_g_per_cm3": 2.77, "r²SCAN_permittivity_at_Γ_as_a_median_of_three_cells": {"static": 6.29, "optical": 4.33}, "flaws_summed_over_these_cells": {"Ge with 2 bonds": 3, "Ge with 3 bonds": 2}}, "definitions": "An energy of solution is that of moving one atom from its own crystal (tetragonal In, relaxed in each semilocal method on a dense mesh), or from the vacuum, to the lowest site found in a cell. Any electrons go to or from the middle of that method's gap. A real contact sets another Fermi level, and each eV higher adds the charge × 1 eV, so a negative energy needn't mean that the metal dissolves. A charge is the whole cell's, and needn't be the guest's oxidation state. Its images are corrected by Kumagai and Oba's scheme. Charges from 0 to +3 were tried. A learned potential relaxed over 100 starts in a cell, in its voids and its bonds, and at each charge r²SCAN relaxed the lowest few and some others. The guest replaces no atom, so a slow reaction with the film could end lower. A charge has values only if r²SCAN leaves no loose electron, hole or spin in the film in at least half of the cells, though the film's own bonds may take up or give a pair of electrons. A level under 0 or over the gap lies in a band. Two of the film's atoms count as bonded up to 0.33 Å over their covalent radii's sum, unless both are Si, Ge, B or P and they share two or more N, O or C neighbours. A bond is listed as broken or made only if their distance also changes by over 0.5 Å, and a metal's contacts with metals, Si or Ge aren't listed.", "stablest_charge_at_mid-gap": {"r²SCAN": "0", "r²SCAN+rVV10": "0", "PBEsol": "0", "HSE06": "0", "DD-PBE0": "0"}, "its_mean_energy_of_solution_eV": {"from_its_crystal": {"r²SCAN": -0.49, "r²SCAN+rVV10": -0.59, "PBEsol": -0.45}, "from_the_free_atom": {"r²SCAN": -2.89, "r²SCAN+rVV10": -3.24, "PBEsol": -3.17, "HSE06": -2.61, "DD-PBE0": -2.6}}, "references'_moments_μB": {"the_free_atom": 1.0}, "methods_agree_on": {"the_stablest_charge": true, "the_sign_from_its_crystal": true, "the_sign_from_the_free_atom": true}, "by_charge": {"0": {"mean_from_its_crystal_eV": {"r²SCAN": -0.49, "r²SCAN+rVV10": -0.59, "PBEsol": -0.45}, "mean_from_the_free_atom_eV": {"r²SCAN": -2.89, "r²SCAN+rVV10": -3.24, "PBEsol": -3.17, "HSE06": -2.61, "DD-PBE0": -2.6}, "r²SCAN_lowest_sites": {"cell 1": {"from_its_crystal_eV": -0.2, "film's_bonds_changed": {"broken": {"Ge–S": 1}}, "neighbours_Å": "S 2.62, S 2.78, S 2.86, S 2.89, S 2.96", "guest's_Bader_charge_e": 1.04, "cell's_moment_μB": 1.0, "guest's_Hirshfeld_moment_μB": 0.43, "highest_filled_level": {"share_on_the_guest": 0.35}, "lowest_empty_level": {"share_on_the_guest": 0.38}, "atoms_within_3.6_Å_of_the_guest_xyz": "S 1.13 -1.84 1.50; S 2.00 -0.86 -1.73; S -1.78 1.03 1.99; S 1.78 2.12 0.81; S -2.12 -2.04 0.34; Ge -2.50 -1.08 2.31"}, "cell 2": {"from_its_crystal_eV": -0.79, "film's_bonds_changed": "none", "neighbours_Å": "S 2.65, Ge 2.79, S 2.97, S 3.02", "guest's_Bader_charge_e": 0.82, "cell's_moment_μB": 1.0, "guest's_Hirshfeld_moment_μB": 0.37, "highest_filled_level": {"share_on_the_guest": 0.31}, "lowest_empty_level": {"share_on_the_guest": 0.33}, "atoms_within_3.6_Å_of_the_guest_xyz": "S -1.73 2.01 0.17; Ge 1.45 1.23 -2.04; S -1.52 -2.47 0.65; S -1.68 -0.20 -2.50; Ge -1.74 2.02 -2.07; S 3.21 -1.17 0.41"}}}, "+1": {"mean_from_its_crystal_eV": {"r²SCAN": -0.24, "r²SCAN+rVV10": -0.34, "PBEsol": -0.3}, "mean_from_the_free_atom_eV": {"r²SCAN": -2.63, "r²SCAN+rVV10": -2.98, "PBEsol": -3.03, "HSE06": -2.4, "DD-PBE0": -2.39}, "r²SCAN_lowest_sites": {"cell 1": {"from_its_crystal_eV": -0.06, "charge_correction_in_that_eV": 0.23, "film's_bonds_changed": {"broken": {"Ge–S": 1}}, "neighbours_Å": "S 2.50, S 2.59, S 2.63, S 2.64, S 2.74", "guest's_Bader_charge_e": 1.4, "cell's_moment_μB": 0, "lowest_empty_level": {"share_on_the_guest": 0.27}, "atoms_within_3.6_Å_of_the_guest_xyz": "S 0.99 -2.00 1.13; S 1.46 -0.59 -2.06; S -1.92 1.18 1.36; S 1.44 2.21 0.10; S -2.15 -1.67 -0.32; Ge -2.75 -0.91 1.70; Ge 2.57 -2.30 -0.62; Ge -0.70 -3.49 0.22"}, "cell 2": {"from_its_crystal_eV": -0.41, "charge_correction_in_that_eV": 0.24, "film's_bonds_changed": "none", "neighbours_Å": "S 2.57, S 2.58, S 2.68, Ge 2.71", "guest's_Bader_charge_e": 1.06, "cell's_moment_μB": 0, "lowest_empty_level": {"share_on_the_guest": 0.28}, "atoms_within_3.6_Å_of_the_guest_xyz": "S -1.40 2.05 0.66; S -1.02 -2.03 1.22; S -1.53 0.09 -2.20; Ge 1.75 1.34 -1.57; Ge -1.47 2.30 -1.58"}}}, "+3": {"mean_from_its_crystal_eV": {"r²SCAN": 2.28, "r²SCAN+rVV10": 2.19, "PBEsol": 1.93}, "mean_from_the_free_atom_eV": {"r²SCAN": -0.12, "r²SCAN+rVV10": -0.46, "PBEsol": -0.79, "HSE06": 0.06, "DD-PBE0": 0.08}, "r²SCAN_lowest_sites": {"cell 1": {"from_its_crystal_eV": 2.45, "charge_correction_in_that_eV": 1.81, "film's_bonds_changed": {"broken": {"Ge–S": 1}, "made": {"Ge–S": 1}}, "neighbours_Å": "S 2.42, S 2.49, S 2.50, S 2.63", "guest's_Bader_charge_e": 1.36, "cell's_moment_μB": 0, "atoms_within_3.6_Å_of_the_guest_xyz": "S -1.78 0.67 1.49; S 1.54 1.51 -1.24; S -0.98 -1.60 -1.66; S 1.10 -1.31 2.00; Ge -0.75 -0.43 3.09"}, "cell 2": {"from_its_crystal_eV": 2.11, "charge_correction_in_that_eV": 1.84, "film's_bonds_changed": {"made": {"Ge–S": 1}}, "neighbours_Å": "S 2.51, S 2.57, S 2.57, S 2.61", "guest's_Bader_charge_e": 1.39, "cell's_moment_μB": 0, "lowest_empty_level": {"share_on_the_guest": 0.29}, "atoms_within_3.6_Å_of_the_guest_xyz": "S 0.27 -2.33 -0.90; S -1.51 -1.03 1.80; S -1.22 1.47 -1.72; S 2.47 0.61 -0.60; S 1.91 0.33 2.67; S -0.22 3.32 0.88; Ge -2.29 -2.76 0.02"}}}}, "charges_with_no_value": {"+2": "In r²SCAN a hole lies in the film, or in a new bond between its anions, in most or all of the cells."}, "doubts": ["Some of these results are doubtful; see the notes after them."], "notes_on_the_results": {"doubts": ["No lower charge than the stablest was tried.", "At charge 0 in cell 1, the guest binds to or undoes a flaw of the cell's own (Ge with 2 bonds), which may hold some of the charge, and may be rarer in a real film.", "At charge 0 in cell 2, the guest binds to or undoes a flaw of the cell's own (Ge with 3 bonds), which may hold some of the charge, and may be rarer in a real film.", "At charge +1 in cell 1, the guest binds to or undoes a flaw of the cell's own (Ge with 2 bonds), which may hold some of the charge, and may be rarer in a real film.", "At charge +1 in cell 2, the guest binds to or undoes a flaw of the cell's own (Ge with 3 bonds), which may hold some of the charge, and may be rarer in a real film.", "At charge +3 in cell 1, the guest binds to or undoes a flaw of the cell's own (Ge with 2 bonds), which may hold some of the charge, and may be rarer in a real film.", "At charge +3 in cell 2, the guest binds to or undoes a flaw of the cell's own (Ge with 3 bonds), which may hold some of the charge, and may be rarer in a real film."]}, "run_times": ["the guest's starting places, by geometry alone, 2 runs: 9 s each on 4 vCPUs (AMD EPYC 9755).", "relaxations with a learned potential, and not DFT, 16 runs (103 atoms): 2 to 10 s each on one shared H100.", "relaxations at each charge, in r²SCAN at the searches' cutoff, in our DFT code, 2 runs (103 atoms): 60 to 72 s each on one H100.", "single points in r²SCAN, then r²SCAN+rVV10, then PBEsol, with the search for lower states, in our DFT code, 8 runs (102 to 103 atoms): 80 to 462 s each on 8 vCPUs (AMD EPYC, AMD EPYC 9755).", "single points in HSE06, then DD-PBE0, with the search for lower states, in our DFT code, 2 runs (102 atoms): 15 to 22 s each on one H200.", "single points in HSE06, then DD-PBE0, with the search for lower states, in our DFT code, 6 runs (103 atoms): 17 to 46 s each on one H100.", "relaxations of the film with the guest taken out, in r²SCAN at the searches' cutoff, in our DFT code, 2 runs (102 atoms): 570 to 598 s each on 4 vCPUs (AMD EPYC 9755).", "single points in r²SCAN, with the search for lower states, in our DFT code, 2 runs (102 atoms): 122 to 207 s each on 8 vCPUs (AMD EPYC 9755).", "the free atom in r²SCAN, in our DFT code (1 atoms): 252 s on 8 vCPUs (AMD EPYC).", "the free atom in r²SCAN+rVV10, in our DFT code (1 atoms): 210 s on 8 vCPUs (AMD EPYC).", "the free atom in PBEsol, in our DFT code (1 atoms): 164 s on 8 vCPUs (AMD EPYC).", "the free atom in HSE06, in our DFT code (1 atoms): 143 s on 8 vCPUs (AMD EPYC).", "the free atom in DD-PBE0, in our DFT code (1 atoms): 913 s on 8 vCPUs (Intel Xeon).", "the guest's own crystal, relaxed in r²SCAN, in our DFT code (1 atoms): 46 s on 8 vCPUs (AMD EPYC).", "the guest's own crystal, relaxed in r²SCAN+rVV10, in our DFT code (1 atoms): 32 s on 8 vCPUs (AMD EPYC).", "the guest's own crystal, relaxed in PBEsol, in our DFT code (1 atoms): 26 s on 8 vCPUs (AMD EPYC)."]}